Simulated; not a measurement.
{"formula": "RhSnIrO6", "space_group": "P4_2nm", "property": "magnetic moments under pressure", "method": {"name": "r²SCAN, from cells of slightly less and more volume with the shape and atoms relaxed, at 0 K", "program": "dft", "known_error": "In our tests of r²SCAN on three strongly magnetic metals, the net moment's fall with pressure was within 12% of the measured one in two of them, but three times too small in YFe₂, and in 29 crystals whose d ln m/d ln V was 1 or more, another meta-GGA found no magnetic order in half, and typically differed by a factor of two in the rest."}, "notes": ["The values leave out spin–orbit coupling.", "The remaining notes are on the crystal's structure and ground state.", "Without a U, r²SCAN can turn an insulating oxide or halide with moments into a metal.", "The magnetic orders were compared without spin–orbit coupling, which is strong on Ir, and can change which is lowest.", "r²SCAN can give a metal moments that are too large, or that the real one lacks, and can choose the wrong order."], "structure": {"cell": {"a": 4.586, "c": 9.5}, "sites": [["Rh", "2a", 0, 0, 0], ["Sn", "2a", 0, 0, 0.3313], ["Ir", "2a", 0, 0, 0.6636], ["O", "4c", 0.1852, 0.1852, 0.8302], ["O", "4c", 0.1932, 0.1932, 0.502], ["O", "4c", 0.199, 0.199, 0.163]], "relaxed_in": "r²SCAN", "starting_structure": "a calculated one from the Alexandria database"}, "values": {"log_moment_slope_with_log_volume": 1.09, "hydrostatic_bulk_modulus_GPa": 240}, "ground_state": {"method": "r²SCAN", "program": "dft", "energy_above_hull_meV_per_atom": 69, "magnetic_order": "antiferromagnetic"}, "notes_on_the_results": {"notes": ["With 2% less and more volume (steps of 0.02 in ln V), and the shape and atoms relaxed, in the same magnetic order, the pressure changes by +5.03 and −4.56 GPa, which is a bulk modulus of 240 GPa. Each 1% of volume changes a by 0.41% and c by 0.17%.", "The integral of the spin density's size, which is 0.18 μB per atom, changes by −2.23% when squeezed and by +2.14% when stretched, so d ln m/d ln V is 1.09."]}, "run_times": {"this_property": ["r²SCAN relaxation in a fixed cell, 5 runs (36 atoms, 243 k-points, spin-polarised): from 56 s (2 steps) to 94 s (4 steps) on 16 vCPUs (Intel Xeon), summing to 6.2 min."]}}